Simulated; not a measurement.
{"formula": "Cu3SbSe4", "space_group": "P-43m", "property": "band gap", "method": {"name": "HSE06, without phonons or spin–orbit coupling, but for the values that name the coupling", "program": "dft", "known_error": "In our tests HSE06 closed several narrow gaps, of up to 0.3 eV, and an optical one of 0.75 eV. A zero can also be false where the real crystal has a lower symmetry."}, "notes": ["The calculation keeps the crystal's symmetry, so it could miss a gap that needs orbitals or charges to order, or atoms to pair.", "The remaining notes are on the crystal's structure and ground state.", "r²SCAN puts Cu's and Ag's filled d levels too high, so such a compound's gap is typically 0.6 to 1.1 eV too narrow, and can close."], "structure": {"cell": {"a": 5.658}, "sites": [["Cu", "3c", 0, 0.5, 0.5], ["Sb", "1a", 0, 0, 0], ["Se", "4e", 0.2671, 0.2671, 0.2671]], "relaxed_in": "r²SCAN", "starting_structure": "a guess, made by putting other elements into a known structure and scaling its cell"}, "values": {"band_gap_eV": 0.0, "band_gap_with_spin_orbit_eV": 0.0}, "measured": ["Measured on Cu3SbSe4 (I-42m): band gap 0.31 eV."], "ground_state": {"method": "r²SCAN", "program": "dft", "energy_above_hull_meV_per_atom": 0, "band_gap_eV": 0.0, "band_gap_with_spin_orbit_eV": 0.0, "magnetic_order": "none"}, "notes_on_the_results": {"notes": ["The valence and conduction bands overlap, by at least 0.50 eV.", "When HSE06 is made self-consistent with spin–orbit coupling, any gap is still under 0.05 eV."]}, "run_times": {"this_property": ["HSE06 single point with band energies (8 atoms, 5×5×5 k-mesh, bands at 5 k-points): 93 s on 16 vCPUs (AMD EPYC).", "HSE06 single point (8 atoms, 5×5×5 k-mesh): 27 s on 16 vCPUs (AMD EPYC).", "HSE06+SOC single point with band energies (8 atoms, 5×5×5 k-mesh, bands at 2 k-points): 4.2 min on 32 vCPUs (AMD EPYC).", "Together these used 2.8 vCPU-hours."]}}